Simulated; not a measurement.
{"material": "amorphous SiO₂/largely crystalline HfO₂ with an oxide layer of 50% La and 50% Zr", "family": "dipole layers between amorphous silica and largely crystalline hafnia", "design": {"dopant": "Zr", "codopant": "La", "share": 50}, "added_cations_1e14_per_cm2": {"La": 3.63, "Zr": 3.63}, "method": "Learned potentials made this structure. NEP89 quenched the two films, and PET-MAD relaxed them, and then, with every mass set to 25 u, melted the middle of the stack at 5000 K, held it at 3200 K for 4.5 ps, cooled it to 1400 K in 9 ps and then to 100 K, and relaxed it. r²SCAN at 500 eV (PAW, Γ point, dipole correction) then relaxed it for up to 12 steps, towards 0.12 eV/Å. Atoms tagged 0 stayed where the potentials put them, and those tagged 2 moved as one body. The undoped stacks' and crystalline oxides' values were calculated beforehand in the DFT code, with the same PAW files. A threshold shift is the vacuum step of a blank, which is the same stack with a layer of HfO₂, less this stack's.", "check_against_measurements": "This method missed its check: for six elements, differences between mean shifts were 0.32 V off, where 0.25 was allowed and predicting no change gives 0.44. That supports a large change's direction, and not its size. The other quantities are unchecked. No measured shift was compared for Zr.", "limits": "There is no silicon channel, gate metal or fixed charge, and the layer was put at the interface by hand. The potentials have no explicit long-range electrostatics. PET-MAD's energies favour large dipoles more than r²SCAN's do, so it probably exaggerates differences between layers. The slab's free faces can set its gap. The melt's height is fixed by an assumed volume for each oxide, which the added thickness mostly repeats.", "note": "This is one small glass. Its step scatters from glass to glass by 0.6 to 1.2 V, depending on the layer, so only the mean of many is a prediction. A state's shares are as the DFT code divides it among the atoms, and another division would give other shares.", "zero_of_the_shifts": "The blank only adds HfO₂ to HfO₂, which should shift nothing, yet its vacuum step lies 0.26 ± 0.05 V from that of the stack with no layer, for an unknown cause. So the zero of these shifts is unsure by about that much, and those from the blank were mostly more negative than the measured ones.", "threshold_shift_of_all_cells_V": {"mean": -0.437, "standard_error": 0.067, "cells": 128, "mean_from_the_stack_with_no_layer": -0.173}, "r2SCAN": {"vacuum_step_hafnia_less_silica_eV": -0.311, "slab_gap_eV": 3.677, "highest_filled_state_shares": {"O": 0.94, "Si": 0.0, "Hf": 0.03, "Zr": 0.02, "La": 0.01}, "lowest_empty_state_shares": {"O": 0.4, "Si": 0.04, "Hf": 0.0, "Zr": 0.51, "La": 0.05}, "threshold_shift_V": -1.311, "largest_force_left_eV_per_angstrom": 0.12, "dopants": {"La": {"effective_coordination_number": 4.65, "oxygen_bond_angstrom": 2.374, "share_of_its_oxygens_on_Si": 0.29, "share_of_its_oxygens_on_Hf": 0.71}, "Zr": {"effective_coordination_number": 5.03, "oxygen_bond_angstrom": 2.056, "share_of_its_oxygens_on_Si": 0.33, "share_of_its_oxygens_on_Hf": 0.67}}, "Si_O_Si_bridges": 41, "oxygens_on_one_Si": 14, "O_O_bonds": 0}, "structure_from_the_learned_potentials": {"cell_angstrom": [10.5, 10.5, 29.0], "elements": "O Si O Si O O O Si Si Si Si O O O O O O O Si O O O O O O O O Si Si O O O Si Si Si Si O O O O O Si O Si Si O O Si O O O Si Si Si O O Si O O O O O O O O O O Si Si O O Si O O O O Hf O Hf O Hf O O O O O O O Hf O O O O Hf O Hf Hf Hf Hf Hf O O O O O O O O Hf Hf O O O O O O O O Hf Hf O O Hf O Hf O O Hf O Hf O Hf O O Hf O Hf O Hf Hf O Hf O O O O Zr O O O O O O Zr Zr La O O La O La O O La O Zr", "tags": "1110001101110111100011001101110100101100111100011110000000010000010000011221121111111212211212212211222212111121112221121222222221121121221211221111111111111111111111", "positions_angstrom": [[7.934, 0.712, 13.044], [5.186, 2.506, 10.612], [8.085, 1.222, 10.25], [8.991, 2.382, 6.208], [5.299, 9.043, 7.108], [9.316, 6.219, 5.122], [1.607, 0.448, 12.911], [9.417, 6.441, 13.502], [4.609, 7.704, 7.691], [0.532, 4.946, 10.207], [4.451, 8.571, 16.504], [1.949, 0.126, 10.315], [9.418, 9.768, 7.47], [9.713, 6.066, 17.826], [7.005, 5.534, 9.665], [5.264, 6.54, 11.523], [4.272, 5.266, 9.386], [3.86, 3.095, 7.996], [1.38, 1.75, 6.567], [6.755, 5.609, 5.115], [5.324, 3.995, 11.284], [4.67, 7.922, 9.275], [10.026, 8.776, 5.121], [5.055, 3.831, 5.856], [6.129, 2.636, 9.287], [1.323, 8.602, 11.924], [8.08, 2.36, 7.562], [5.559, 5.373, 10.408], [0.292, 4.01, 13.002], [10.444, 3.67, 17.892], [10.437, 7.407, 7.32], [8.287, 5.328, 13.312], [5.292, 5.45, 5.788], [2.692, 6.386, 6.139], [2.774, 1.061, 9.3], [8.342, 5.941, 8.748], [5.072, 4.589, 14.102], [9.711, 5.384, 9.388], [0.071, 2.704, 6.481], [8.96, 0.892, 5.504], [1.803, 4.245, 9.467], [2.168, 9.984, 11.804], [1.112, 6.353, 10.801], [0.257, 7.721, 11.133], [9.948, 10.167, 5.972], [8.339, 5.241, 7.307], [8.464, 3.611, 5.289], [7.35, 1.65, 8.843], [9.519, 7.394, 12.128], [1.846, 3.493, 13.186], [4.603, 7.09, 15.915], [4.161, 2.634, 6.474], [5.199, 0.071, 7.622], [8.218, 5.172, 5.688], [0.951, 0.298, 5.969], [2.693, 2.35, 5.802], [10.4, 7.28, 5.689], [2.547, 5.174, 7.233], [3.906, 0.121, 8.601], [10.31, 8.495, 9.768], [8.208, 7.57, 8.589], [5.4, 6.366, 7.155], [3.919, 6.022, 5.105], [6.625, 0.3, 8.33], [1.715, 1.569, 8.131], [3.639, 2.095, 10.291], [4.995, 1.237, 6.496], [9.597, 8.398, 8.32], [3.162, 4.442, 8.56], [3.12, 7.67, 7.033], [1.366, 6.71, 5.288], [7.28, 0.607, 11.599], [7.758, 7.638, 18.956], [1.895, 9.749, 23.89], [1.896, 6.252, 23.895], [5.515, 2.776, 16.09], [4.17, 4.374, 19.764], [1.894, 2.749, 23.891], [4.417, 1.019, 19.716], [5.84, 0.992, 18.135], [9.624, 0.927, 19.851], [8.456, 2.256, 18.93], [0.199, 8.456, 17.967], [2.826, 5.226, 15.514], [3.309, 1.464, 14.797], [4.3, 4.502, 21.881], [0.37, 5.586, 13.508], [9.55, 4.507, 21.88], [3.046, 8.0, 23.466], [0.464, 0.88, 18.298], [10.301, 0.624, 15.245], [9.554, 7.999, 21.882], [3.163, 1.153, 17.895], [3.042, 1.0, 23.464], [6.821, 1.002, 22.078], [1.691, 2.73, 18.445], [0.46, 9.75, 22.361], [5.711, 6.251, 22.366], [4.255, 8.11, 19.805], [9.533, 4.501, 19.45], [9.547, 1.006, 21.878], [1.575, 4.502, 22.076], [9.586, 9.754, 23.829], [9.584, 2.754, 23.831], [4.999, 6.245, 20.194], [9.588, 6.251, 23.837], [2.568, 7.629, 18.885], [5.606, 9.758, 20.222], [9.626, 8.029, 19.64], [4.432, 1.116, 16.292], [6.825, 4.503, 22.075], [2.48, 4.634, 18.574], [1.277, 2.427, 16.361], [5.095, 4.362, 17.99], [4.296, 1.001, 21.881], [7.147, 6.251, 23.894], [4.337, 9.752, 23.839], [3.063, 2.588, 19.98], [1.787, 9.62, 18.37], [8.292, 1.002, 23.463], [0.367, 9.682, 20.252], [4.337, 6.249, 23.834], [8.296, 8.001, 23.465], [1.58, 8.001, 22.075], [3.043, 4.499, 23.465], [7.144, 2.753, 23.892], [6.827, 8.0, 22.077], [5.707, 2.752, 22.365], [7.146, 9.75, 23.892], [4.808, 5.024, 16.037], [0.276, 2.785, 20.217], [5.708, 9.75, 22.366], [5.588, 2.817, 20.138], [3.096, 9.925, 19.858], [0.457, 2.752, 22.362], [8.349, 0.239, 17.012], [8.294, 4.502, 23.464], [1.571, 1.001, 22.074], [7.051, 9.612, 18.175], [0.459, 6.252, 22.365], [7.682, 4.76, 18.739], [9.743, 1.832, 16.783], [4.302, 8.007, 21.884], [4.334, 2.751, 23.833], [6.812, 9.569, 11.25], [10.471, 6.22, 20.221], [7.907, 6.504, 17.212], [7.45, 8.362, 16.561], [2.895, 9.084, 16.696], [5.232, 9.826, 15.791], [8.14, 2.908, 16.302], [8.383, 9.892, 19.667], [9.964, 3.001, 13.91], [6.793, 3.061, 17.892], [5.183, 8.511, 11.045], [1.451, 6.306, 17.244], [6.854, 5.239, 16.079], [5.863, 1.482, 11.652], [7.311, 3.52, 14.197], [3.722, 9.447, 11.916], [3.206, 5.354, 13.293], [9.314, 7.356, 14.816], [5.158, 8.534, 18.005], [8.562, 9.641, 14.912], [10.495, 3.999, 11.396], [1.385, 1.756, 14.425]]}, "structure_after_r2SCAN": {"cell_angstrom": [10.5, 10.5, 29.0], "elements": "O Si O Si O O O Si Si Si Si O O O O O O O Si O O O O O O O O Si Si O O O Si Si Si Si O O O O O Si O Si Si O O Si O O O Si Si Si O O Si O O O O O O O O O O Si Si O O Si O O O O Hf O Hf O Hf O O O O O O O Hf O O O O Hf O Hf Hf Hf Hf Hf O O O O O O O O Hf Hf O O O O O O O O Hf Hf O O Hf O Hf O O Hf O Hf O Hf O O Hf O Hf O Hf Hf O Hf O O O O Zr O O O O O O Zr Zr La O O La O La O O La O Zr", "tags": "1110001101110111100011001101110100101100111100011110000000010000010000011221121111111212211212212211222212111121112221121222222221121121221211221111111111111111111111", "positions_angstrom": [[8.099, 0.96, 13.004], [5.204, 2.502, 10.608], [8.135, 1.272, 10.218], [8.991, 2.382, 6.208], [5.299, 9.043, 7.108], [9.316, 6.219, 5.122], [1.95, 0.456, 12.907], [9.759, 6.539, 13.458], [4.609, 7.704, 7.691], [0.58, 4.986, 10.166], [5.15, 8.797, 16.33], [1.972, 0.148, 10.3], [9.418, 9.768, 7.47], [10.291, 6.296, 17.742], [7.008, 5.512, 9.631], [5.368, 6.556, 11.485], [4.263, 5.287, 9.378], [3.86, 3.095, 7.996], [1.38, 1.75, 6.567], [6.755, 5.609, 5.115], [5.321, 4.005, 11.258], [4.751, 7.916, 9.268], [10.026, 8.776, 5.121], [5.055, 3.831, 5.856], [6.129, 2.642, 9.268], [1.511, 8.613, 11.839], [8.08, 2.36, 7.562], [5.57, 5.369, 10.372], [0.641, 4.127, 12.982], [11.103, 3.91, 17.763], [10.437, 7.407, 7.32], [8.666, 5.396, 13.29], [5.292, 5.45, 5.788], [2.692, 6.386, 6.139], [2.788, 1.082, 9.29], [8.342, 5.941, 8.748], [5.557, 4.728, 14.027], [9.698, 5.369, 9.403], [0.071, 2.704, 6.481], [8.96, 0.892, 5.504], [1.797, 4.205, 9.416], [2.349, 9.994, 11.744], [1.217, 6.423, 10.582], [0.416, 7.776, 11.036], [9.948, 10.167, 5.972], [8.339, 5.241, 7.307], [8.464, 3.611, 5.289], [7.354, 1.657, 8.839], [9.717, 7.442, 12.054], [2.204, 3.606, 13.043], [5.211, 7.309, 15.742], [4.161, 2.634, 6.474], [5.199, 0.071, 7.622], [8.218, 5.172, 5.688], [0.951, 0.298, 5.969], [2.693, 2.35, 5.802], [10.4, 7.28, 5.689], [2.547, 5.174, 7.233], [3.906, 0.121, 8.601], [10.362, 8.566, 9.722], [8.208, 7.57, 8.589], [5.4, 6.366, 7.155], [3.919, 6.022, 5.105], [6.625, 0.3, 8.33], [1.715, 1.569, 8.131], [3.659, 2.104, 10.28], [4.995, 1.237, 6.496], [9.597, 8.398, 8.32], [3.162, 4.442, 8.56], [3.12, 7.67, 7.033], [1.366, 6.71, 5.288], [7.384, 0.689, 11.609], [8.408, 7.838, 18.908], [2.632, 9.946, 23.737], [2.633, 6.448, 23.741], [6.081, 2.914, 15.977], [4.825, 4.575, 19.642], [2.63, 2.946, 23.737], [5.074, 1.226, 19.572], [6.465, 1.158, 17.992], [10.308, 1.124, 19.71], [9.126, 2.477, 18.838], [0.895, 8.655, 17.836], [3.381, 5.435, 15.485], [3.878, 1.589, 14.626], [5.037, 4.699, 21.728], [0.742, 5.718, 13.43], [10.286, 4.704, 21.726], [3.782, 8.197, 23.313], [1.123, 1.091, 18.155], [10.852, 0.79, 15.17], [10.29, 8.196, 21.728], [3.798, 1.387, 17.77], [3.779, 1.197, 23.31], [7.558, 1.199, 21.924], [2.348, 2.935, 18.332], [1.196, 9.946, 22.208], [6.447, 6.448, 22.212], [4.95, 8.307, 19.646], [10.165, 4.684, 19.339], [10.283, 1.203, 21.725], [2.312, 4.699, 21.923], [10.323, 9.95, 23.676], [10.321, 2.951, 23.677], [5.678, 6.442, 20.022], [10.325, 6.448, 23.683], [3.277, 7.868, 18.684], [6.324, 9.948, 20.053], [10.306, 8.224, 19.508], [5.013, 1.238, 16.125], [7.562, 4.7, 21.922], [3.123, 4.839, 18.507], [1.895, 2.616, 16.223], [5.694, 4.515, 17.859], [5.033, 1.198, 21.727], [7.884, 6.448, 23.74], [5.074, 9.949, 23.685], [3.737, 2.784, 19.865], [2.472, 9.845, 18.246], [9.028, 1.199, 23.309], [1.088, 9.881, 20.096], [5.074, 6.446, 23.681], [9.033, 8.197, 23.312], [2.317, 8.198, 21.921], [3.779, 4.696, 23.311], [7.88, 2.95, 23.738], [7.564, 8.197, 21.923], [6.443, 2.949, 22.211], [7.883, 9.947, 23.738], [5.403, 5.233, 15.934], [0.976, 2.98, 20.069], [6.445, 9.947, 22.212], [6.282, 3.012, 19.976], [3.798, 10.119, 19.726], [1.194, 2.949, 22.208], [8.98, 0.446, 16.974], [9.031, 4.699, 23.311], [2.308, 1.198, 21.921], [7.702, 9.822, 18.156], [1.196, 6.449, 22.212], [8.309, 4.946, 18.633], [10.352, 2.053, 16.675], [5.039, 8.204, 21.73], [5.07, 2.948, 23.68], [7.009, 9.61, 11.332], [11.189, 6.408, 20.056], [8.477, 6.682, 17.159], [8.06, 8.567, 16.537], [3.646, 9.456, 16.542], [5.95, 10.012, 15.556], [8.711, 3.088, 16.248], [9.09, 10.079, 19.596], [10.391, 3.123, 13.958], [7.386, 3.229, 17.818], [5.392, 8.536, 11.002], [2.039, 6.471, 17.222], [7.411, 5.434, 16.003], [5.908, 1.463, 11.604], [7.784, 3.539, 14.158], [3.914, 9.482, 11.771], [3.624, 5.447, 13.275], [9.712, 7.497, 14.732], [5.826, 8.741, 17.842], [9.033, 9.826, 14.879], [10.653, 4.083, 11.424], [1.935, 1.886, 14.337]]}, "run_times": ["melt and quench of 2 cells with the learned potential PET-MAD, 64 runs (166 atoms): 2,901 to 5,282 s each on 4 vCPUs (AMD EPYC, Intel Xeon).", "r²SCAN relaxation, 128 runs (166 atoms): 140 to 1,942 s each on 16 vCPUs (AMD EPYC, Intel Xeon).", "HSE06 single point, 4 runs (166 atoms): 425 to 568 s each on 16 vCPUs (AMD EPYC)."]}